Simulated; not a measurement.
{"formula": "LaCuF6", "space_group": "R-3m", "property": "magnetic ground state among collinear orders", "method": {"name": "r²SCAN", "program": "dft", "known_error": "On insulators without a U in our tests, it told rightly whether a magnet has a net moment or is an antiferromagnet in 124 of 135, missed measured ordered moments by 0.4 μB on average, and gave an order to 9 of 22 that really have none. Its competing phases and elements may have used any of our builds. Put on one zero, their energies agreed within 0.13 meV per atom in nine of ten, but about one magnetic run in fifty ended in another state."}, "notes": ["The moments are spins alone, and a site's is that within a sphere whose radius is about 0.4 of its atom's shortest bond."], "caution": "Some of these results are doubtful; see the notes after them.", "structure": {"cell": {"a": 7.012, "c": 6.741}, "sites": [["La", "3a", 0, 0, 0], ["Cu", "3b", 0, 0, 0.5], ["F", "18h", 0.1198, 0.8802, 0.6751]], "relaxed_in": "r²SCAN", "starting_structure": "a calculated one from the Alexandria database"}, "values": {"magnetic_order": "antiferromagnetic", "kind_of_order_is_decided_in_this_method": true, "net_moment_μB_per_formula_unit": 0.0, "site_moments_μB": {"Cu": [1.21, -1.21], "F": [0.12, -0.12]}, "list_of_orders": [{"order": "the ground state's order (spins opposed in half of the Cu–Cu pairs at 4.63 Å)", "energy_meV_per_magnetic_atom": -22}, {"order": "spins opposed in 1/3 of the Cu–Cu pairs at 4.63 Å", "energy_meV_per_magnetic_atom": -15.0}, {"order": "spins opposed in 2/3 of the Cu–Cu pairs at 4.63 Å", "energy_meV_per_magnetic_atom": -14.5}, {"order": "spins opposed in all of the Cu–Cu pairs at 4.63 Å", "energy_meV_per_magnetic_atom": -0.1}, {"order": "parallel spins", "energy_meV_per_magnetic_atom": 0}]}, "ground_state": {"method": "r²SCAN", "program": "dft", "energy_above_hull_meV_per_atom": 33}, "notes_on_the_results": {"notes": ["By their coarse meshes of k-points, the list's energies can be several meV off.", "The crystal's relaxation began in space group C2/m with 8 atoms in the primitive cell, and ended within 0.03 Å of the higher symmetry of space group R-3m.", "Spins are opposed in half of the Cu–Cu pairs at 4.63 Å and in all at 6.05 Å. The spins form (001) layers 2.2 Å apart, two up and two down.", "This is the lowest state found from ten collinear starts. The list's distances and energies, per Cu, are from rougher runs with fewer k-points, on the structure relaxed from parallel spins. With the two compared states relaxed and with the full k-points, this state lies 22 meV per Cu below parallel spins. The list leaves out the state without moments, which lies at +967.", "Without a U, the gap in r²SCAN of a compound with moments on an open d shell can be several times too narrow."]}}